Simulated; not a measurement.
{"formula": "Lu6Fe23", "space_group": "Fm-3m", "property": "magnetocrystalline anisotropy and orbital moments", "method": {"name": "r²SCAN with spin–orbit coupling, by second variation with a local stand-in for r²SCAN's exchange–correlation kernel in the spins' response", "program": "dft", "known_error": "We haven't tested its orbital moments against measurements."}, "notes": ["Orbital moments are means over a site's atoms, within atomic spheres, in second variation, and positive where parallel to the atom's spin.", "The finest k-mesh has 125 points, with 228 empty bands and a smearing of 0.1 eV.", "An element's sites are numbered as they come in the structure.", "The remaining notes are on the crystal's structure and ground state.", "r²SCAN can give a metal moments that are too large, or that the real one lacks, and can choose the wrong order."], "structure": {"cell": {"a": 11.934}, "sites": [["Lu", "24e", 0.2914, 0, 0], ["Fe", "4a", 0, 0, 0], ["Fe", "24d", 0, 0.25, 0.25], ["Fe", "32f", 0.1217, 0.1217, 0.1217], ["Fe", "32f", 0.3252, 0.3252, 0.3252]], "relaxed_in": "r²SCAN", "starting_structure": "a calculated one from the Materials Project"}, "values": {"anisotropy_constant_MJ_per_m3": null, "spin_magnetisation_T": 1.49, "orbital_moments_μB": {"spins along a": {"Lu": -0.015, "Fe1": 0.039, "Fe2": 0.034, "Fe3": 0.04, "Fe4": 0.032}}}, "ground_state": {"method": "r²SCAN", "program": "dft", "energy_above_hull_meV_per_atom": 0, "magnetic_order": "ferromagnetic"}, "notes_on_the_results": {"notes": ["Spin–orbit coupling is added to the collinear state by second variation. In r²SCAN the spin moments within atomic spheres are Lu −0.30, Fe1 2.62, Fe2 2.55, Fe3 2.84, Fe4 2.67 μB.", "The crystal and its order are cubic, so to second order in the coupling no direction is favoured. The fourth-order constant that is left isn't calculated. In a metal it is usually some hundredths of a MJ/m³, but can be much more where an atom has a large orbital moment."]}, "run_times": {"this_property": ["r²SCAN single point with force-theorem magnetic anisotropy (29 atoms, 5×5×5 k-mesh, spin-polarised): 1.8 min on 16 vCPUs (AMD EPYC)."]}}